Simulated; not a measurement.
{"formula": "K2Cd(O2)(SeO4)2", "space_group": "P-1", "property": "effective masses", "method": {"name": "r²SCAN without spin–orbit coupling or phonons, as the bare bands' conductivity masses, averaged over each edge's carriers at 300 K", "program": "The DFT code and BoltzTraP2 26.3.1"}, "notes": ["A carrier's mass is the harmonic mean over directions.", "The distance to the next band is the least at one k-point, among the states within 0.1 eV of the edge.", "A density-of-states mass is that of one band with both spins which would hold as many carriers.", "The moments are held in their order, which a real crystal may have lost at 300 K. Another order, even of nearly the same energy, can halve or double a heavy mass.", "Values are capped at 50 mₑ. A heavier mass is only rough, and the interpolation's noise can make it far too light.", "Coordinates of k are in the reciprocal axes of the conventional cell.", "The remaining notes are on the crystal's structure and ground state.", "Where the moments lie on non-metals, the gap in r²SCAN can be far narrower than a hybrid functional's.", "r²SCAN can choose the wrong magnetic order, or give one to a crystal that really has none."], "caution": "Some of these results are doubtful; see the notes after them.", "structure": {"cell": {"a": 5.25, "b": 6.93, "c": 7.323, "alpha": 75.01, "beta": 81.75, "gamma": 70.33}, "sites": [["K", "2i", 0.3382, 0.3268, 0.3258], ["Cd", "1a", 0, 0, 0], ["Se", "2i", 0.343, 0.2806, 0.8172], ["O", "2i", 0.0922, 0.9876, 0.4404], ["O", "2i", 0.1554, 0.262, 0.02], ["O", "2i", 0.2257, 0.5025, 0.6644], ["O", "2i", 0.336, 0.0812, 0.7345], ["O", "2i", 0.3489, 0.7336, 0.1396]], "relaxed_in": "r²SCAN", "starting_structure": "a calculated one from the Alexandria database"}, "values": {"electron_mass_mₑ": 48, "electron_masses_by_direction_mₑ": {"at 7° from the normal to the ab plane": 29, "at 11° from a": 49, "at 17° from the normal to the ac plane": "over 50"}, "electron_density_of_states_mass_mₑ": 11, "effective_density_of_conduction_states_at_300_K_per_cm3": 8.8e+20, "conduction_bottom_at": "zone-boundary point k = (0.5, 0, 0.5)", "distance_to_the_next_conduction_band_of_its_spin_eV": 0.01, "distance_to_the_conduction_bottom_of_the_other_spin_eV": 1.56, "hole_mass_mₑ": 8.7, "hole_masses_by_direction_mₑ": {"at 17° from [110]": 5.9, "at 20° from [1−10]": 7.5, "at 2° from c": 23}, "hole_density_of_states_mass_mₑ": 5.3, "effective_density_of_valence_states_at_300_K_per_cm3": 3e+20, "valence_top_at": "zone-boundary point k = (0, 0.5, 0)", "distance_to_the_next_valence_band_of_its_spin_eV": 0.14, "distance_to_the_valence_top_of_the_other_spin_eV": 0.02}, "ground_state": {"method": "r²SCAN", "program": "dft", "energy_above_hull_meV_per_atom": 17, "magnetic_order": "ferromagnetic", "kind_of_order_is_decided_in_this_method": false}, "notes_on_the_results": {"notes": ["Electrons, whose edge lies at the zone-boundary point k = (0.5, 0, 0.5): 29.2 mₑ at 7° from the normal to the ab plane, 49.0 at 11° from a and 130 at 17° from the normal to the ac plane, with a harmonic mean of 48.1. Their density-of-states mass, that of one band with both spins which would hold as many carriers as all their valleys do, is 10.7 mₑ. At the edge's own wavevector, the next band of its spin lies 0.10 eV higher. Among the states within 0.1 eV of the edge, that vertical distance falls to about 0.01 eV. The other spin's edge lies about 1.56 eV higher.", "The gap of these bands, 2.39 eV, is well under HSE06's, 4.00, so their edges may be other states than the real ones, or have other shapes.", "The remaining notes are on the crystal's structure and ground state.", "The magnetic order is undecided, since the lowest states are too close to rank with confidence.", "The gap depends on the order: in r²SCAN and on the same k-points, another state, with opposed spins and no net moment, has a gap that is 0.06 eV wider."], "on_the_method": {"known_error": "We have no test on magnets or on bands as narrow as its electrons' and holes', whose masses depend strongly on the functional, and whose real carriers often hop as small polarons."}}, "run_times": {"this_property": ["r²SCAN single point with band energies, 4 runs (15 atoms, 192 k-points, spin-polarised): from 14 s (bands at 164 k-points) to 48 s (bands at 320 k-points) on 16 vCPUs, summing to 1.9 min.", "BoltzTraP2, band interpolation and Boltzmann transport (15 atoms, 12 bands, 246 irreducible k-points): 4 s on 4 vCPUs (AMD EPYC).", "Together these used 31 vCPU-minutes."]}}